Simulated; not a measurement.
{"material": "amorphous Sn₇₃Ga₁₈Ge₉ oxide", "family": "amorphous oxide semiconductors", "design": {"base": "Sn", "second": "Ga", "second_percent": 18, "third": "Ge", "third_percent": 9, "fourth": null, "fourth_percent": 0}, "nominal_atomic_percent": {"Ga": 6.19, "Ge": 3.09, "O": 65.64, "Sn": 25.09}, "method": "One cell of this glass, which learned potentials quenched from the melt and DFT then relaxed. One cell's values scatter about the glass's. Springs kept the hot anions from pairing. So fast a quench leaves more disorder than a real glass has, and the composition may really crystallise or unmix. VASP then calculated the cells in r²SCAN+rVV10 at one k-point, without spin. A cell counts as relaxed if no force is over 0.15 eV/Å. A learned potential proposes how the ions follow a strain or a field, and directions in which it slides are pinned. That can leave one cell's modulus a fifth too high. The moduli are Voigt's averages, an upper bound. Neighbours are counted within 1.32 times the cation's usual distance to its three nearest anions, and their means are over the cations. The mean bond length averages each kind of bond's median. The formation energy is from the elements' crystals and molecules, whose runs had their own cutoff and k-meshes, with no correction. The electrons' responses are plain r²SCAN's. The spectrum is of independent electrons on a finer mesh, with the empty bands raised by HSE06's shift. Tauc's line is fitted where α is 30,000 to 200,000 per cm, and no gap is given where it ends well below the cells' lowest transitions. The index is at 633 nm, from ε∞ in a finite field, with that spectrum's dispersion.", "check_against_measurements": {"summary": "Against measurements on dense films and bulk glasses of oxides and oxynitrides, this method's mean error, and its root-mean-square error in a change, were: density 1% low and 5% (45 cases); Young's modulus 18% low and 21% (29 cases); index 1% high and 3% (34 cases); dielectric constant κ 3% low and 37% (76 cases); Tauc gap 13% low and 23% (31 cases, and 1 with no value). Over amorphous materials of all sorts, they were 1% high and 2% for 50 bond lengths, and 1% high and 13% for 53 coordination numbers. No formation energy or thermal conductivity was compared.", "properties": {"density": {"bar": "met", "least_change_taken_as_resolved": "12%"}, "Young's modulus": {"bar": "missed, with an error in a change of 21% (23% among films), against a bar of 11% and 64% for predicting no change", "least_change_taken_as_resolved": "26%"}, "refractive index": {"bar": "missed, with an error in a change of 4.1% among films, against a bar of 3.5% and 19% for predicting no change", "least_change_taken_as_resolved": "7%"}, "dielectric constant κ": {"bar": "missed, with an error in a change of 37% (45% among films), against a bar of 15% and 90% for predicting no change", "least_change_taken_as_resolved": "57%"}, "mean bond length": {"bar": "missed, with an error in a change of 2.7% among films, against a bar of 2% and 22% for predicting no change", "least_change_taken_as_resolved": "4%"}, "mean coordination number": {"bar": "missed, with an error in a change of 13% (15% among films), against a bar of 10% and 69% for predicting no change", "least_change_taken_as_resolved": "17%"}}}, "atoms_in_the_cell": {"Ga": 6, "Ge": 3, "O": 63, "Sn": 24}, "density_g_per_cm3": 6.101, "youngs_modulus_gpa": 105.981, "mean_coordination": 5.545, "mean_bond_length_angstrom": 2.019, "formation_energy_ev_per_atom": -1.755, "bulk_modulus_gpa": 109.694, "shear_modulus_gpa": 39.575, "failures": [], "structure_from_the_learned_potential": {"cubic_cell_side_angstrom": 10.719, "positions_angstrom": {"Ga": [[3.056, 4.178, 1.536], [1.892, 7.735, 5.976], [5.926, 6.225, 1.628], [8.846, 6.224, 3.264], [6.935, 5.55, 9.052], [8.254, 1.527, 6.542]], "Ge": [[0.414, 9.512, 10.394], [1.867, 4.698, 6.998], [2.918, 9.501, 8.532]], "O": [[4.557, 7.05, 0.486], [3.474, 3.838, 6.884], [7.055, 10.643, 0.628], [0.021, 7.878, 6.248], [5.23, 5.492, 8.301], [7.121, 5.558, 2.968], [10.025, 7.054, 9.575], [2.239, 5.895, 8.393], [6.403, 1.798, 6.524], [10.601, 4.268, 10.338], [6.877, 7.975, 1.068], [9.931, 1.982, 9.7], [6.909, 9.557, 5.892], [5.012, 4.509, 2.071], [2.716, 0.491, 2.974], [8.982, 6.311, 1.262], [2.85, 3.765, 3.29], [0.999, 0.307, 0.338], [9.222, 5.31, 4.808], [8.194, 7.838, 4.109], [6.411, 9.811, 9.199], [4.37, 8.136, 8.852], [9.408, 1.192, 1.467], [10.408, 8.54, 0.999], [2.11, 5.717, 0.878], [2.234, 8.906, 1.638], [2.686, 6.028, 5.877], [3.747, 10.191, 10.13], [9.405, 9.72, 9.837], [4.419, 2.104, 8.885], [6.657, 5.085, 0.065], [10.501, 3.953, 2.246], [2.833, 8.901, 6.889], [7.399, 10.583, 3.424], [2.082, 8.338, 4.226], [10.172, 9.669, 3.771], [5.916, 4.418, 5.296], [5.018, 7.427, 3.133], [9.476, 2.865, 6.708], [9.213, 0.304, 5.572], [6.951, 2.669, 1.864], [8.316, 2.585, 4.245], [4.804, 9.92, 1.733], [0.081, 6.604, 2.998], [5.574, 7.248, 6.137], [0.186, 1.855, 3.903], [8.498, 5.041, 8.24], [8.308, 7.96, 7.045], [4.792, 9.667, 4.476], [2.06, 2.531, 0.945], [3.22, 1.38, 5.711], [1.545, 8.661, 9.398], [0.1, 5.162, 7.186], [1.373, 3.224, 8.121], [4.655, 1.711, 1.04], [3.913, 4.216, 10.506], [2.032, 0.335, 8.301], [8.026, 0.705, 8.19], [6.916, 2.298, 9.826], [4.86, 10.455, 7.303], [5.39, 1.797, 3.844], [1.268, 3.593, 5.48], [7.114, 7.388, 9.194]], "Sn": [[8.421, 0.785, 10.226], [6.273, 8.225, 4.455], [6.193, 8.547, 7.631], [0.073, 2.524, 0.809], [10.084, 3.635, 8.475], [5.347, 8.921, 10.701], [5.142, 0.624, 5.475], [3.627, 6.06, 9.72], [0.14, 5.62, 1.115], [9.179, 0.795, 3.486], [3.601, 8.975, 3.059], [9.705, 6.716, 7.672], [4.648, 5.406, 6.345], [2.208, 2.159, 4.115], [8.573, 7.86, 10.7], [6.13, 0.778, 2.175], [6.428, 3.7, 3.555], [5.992, 1.029, 8.461], [9.118, 9.031, 5.523], [5.674, 3.347, 0.336], [0.65, 8.469, 2.776], [2.929, 0.633, 0.924], [10.086, 3.592, 4.78], [2.876, 1.973, 7.683]]}}, "structure_relaxed_by_dft": {"cubic_cell_side_angstrom": 10.694, "positions_angstrom": {"Ga": [[3.049, 4.169, 1.532], [1.889, 7.708, 5.953], [5.903, 6.218, 1.64], [8.834, 6.216, 3.257], [6.911, 5.531, 9.046], [8.218, 1.546, 6.501]], "Ge": [[0.42, 9.485, 10.336], [1.863, 4.678, 6.969], [2.942, 9.482, 8.491]], "O": [[4.533, 7.055, 0.494], [3.48, 3.816, 6.868], [7.045, 10.615, 0.631], [0.023, 7.874, 6.248], [5.21, 5.488, 8.289], [7.103, 5.55, 2.985], [10.013, 7.044, 9.56], [2.228, 5.883, 8.363], [6.362, 1.812, 6.514], [10.583, 4.258, 10.313], [6.864, 7.961, 1.087], [9.914, 1.974, 9.671], [6.866, 9.557, 5.898], [4.995, 4.492, 2.079], [2.704, 0.479, 2.955], [8.948, 6.285, 1.252], [2.835, 3.752, 3.286], [0.99, 0.302, 0.34], [9.216, 5.313, 4.815], [8.182, 7.825, 4.114], [6.408, 9.797, 9.177], [4.373, 8.121, 8.819], [9.379, 1.186, 1.463], [10.371, 8.542, 0.992], [2.105, 5.712, 0.855], [2.236, 8.873, 1.606], [2.687, 6.002, 5.847], [3.753, 10.178, 10.105], [9.383, 9.696, 9.787], [4.399, 2.097, 8.896], [6.639, 5.083, 0.091], [10.477, 3.946, 2.244], [2.845, 8.883, 6.843], [7.38, 10.538, 3.42], [2.075, 8.311, 4.199], [10.153, 9.647, 3.757], [5.906, 4.401, 5.293], [5.002, 7.394, 3.134], [9.461, 2.868, 6.681], [9.193, 0.3, 5.565], [6.95, 2.659, 1.867], [8.284, 2.567, 4.26], [4.804, 9.89, 1.738], [0.09, 6.59, 2.982], [5.57, 7.223, 6.118], [0.186, 1.842, 3.882], [8.48, 5.019, 8.238], [8.279, 7.939, 7.025], [4.769, 9.64, 4.459], [2.053, 2.528, 0.925], [3.201, 1.361, 5.7], [1.568, 8.624, 9.364], [0.099, 5.155, 7.163], [1.367, 3.213, 8.111], [4.642, 1.708, 1.046], [3.907, 4.209, 10.474], [2.016, 0.329, 8.283], [8.006, 0.713, 8.158], [6.907, 2.303, 9.805], [4.813, 10.448, 7.309], [5.373, 1.786, 3.843], [1.269, 3.579, 5.467], [7.106, 7.375, 9.187]], "Sn": [[8.402, 0.779, 10.189], [6.26, 8.215, 4.446], [6.178, 8.518, 7.621], [0.069, 2.514, 0.808], [10.065, 3.622, 8.45], [5.349, 8.911, 10.683], [5.119, 0.61, 5.471], [3.593, 6.058, 9.713], [0.133, 5.613, 1.096], [9.156, 0.784, 3.474], [3.592, 8.94, 3.038], [9.676, 6.698, 7.66], [4.64, 5.392, 6.339], [2.205, 2.142, 4.107], [8.555, 7.853, 10.688], [6.113, 0.774, 2.178], [6.416, 3.688, 3.552], [5.976, 1.036, 8.444], [9.111, 9.013, 5.516], [5.663, 3.339, 0.344], [0.652, 8.455, 2.754], [2.922, 0.633, 0.909], [10.067, 3.588, 4.76], [2.868, 1.968, 7.675]]}}, "run_times": ["melt and quench on the learned potential PET-MAD-S 1.6 (with VASP's single points, to correct its pressure), 6 runs (96 to 99 atoms): 2,637 to 5,464 s each on 16 vCPUs (AMD EPYC, Intel Xeon).", "r²SCAN+rVV10 relaxation in VASP, 6 runs (96 to 99 atoms): 720 to 3,060 s each on 16 vCPUs (AMD EPYC).", "r²SCAN response to a field in VASP, 4 runs (99 atoms): 2,276 to 2,953 s each on 16 vCPUs (AMD EPYC).", "r²SCAN+rVV10 force constants in VASP, 4 runs (99 atoms): 1,477 to 1,710 s each on 16 vCPUs (AMD EPYC, Intel Xeon).", "r²SCAN+rVV10 elastic constants in VASP, 5 runs (96 to 99 atoms): 2,486 to 3,291 s each on 16 vCPUs (AMD EPYC).", "HSE06 levels in VASP, 4 runs (99 atoms): 275 to 414 s each on 16 vCPUs (AMD EPYC, Intel Xeon).", "r²SCAN optical spectrum in VASP, 4 runs (99 atoms): 1,333 to 2,614 s each on 16 vCPUs (AMD EPYC, Intel Xeon).", "r²SCAN+rVV10 elastic constants in VASP, with no result: 3,336 s on 16 vCPUs (AMD EPYC)."]}